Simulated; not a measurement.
{"formula": "Be5Te3Se2", "space_group": "I-4m2", "property": "point defect", "of": {"defect": "Co on Be's site", "site": ["Be", "4e", 0, 0, 0.1968]}, "method": {"name": "HSE06 supercell at one k-point, with the atoms held where r²SCAN left them after a search in PBEsol, and corrected for its size", "program": "VASP 6.6.1, with our DFT code for the band gap and the permittivities, and pydefect 0.10.1 for the correction", "known_error": "Twelve levels of V to Ni in five semiconductors, none an oxide or halide, lay 0.2 eV too near the valence band on average and up to 0.75."}, "notes": ["Where Co has a partly filled d or f shell, its levels are less sure, since its structures and spins come from semilocal functionals, and a hybrid too can misplace such a shell.", "Only the nearest neighbours are listed, so longer bonds may be left out.", "The remaining notes are on the crystal's structure and ground state.", "The gap in r²SCAN is typically 20 to 30% too narrow, by our tests.", "With spin–orbit coupling a gap in r²SCAN is usually too narrow, so it needn't be nearer the real one than the gap without."], "caution": "Some of these results are doubtful; see the notes after them.", "structure": {"cell": {"a": 3.871, "c": 27.197}, "sites": [["Be", "2a", 0, 0, 0], ["Be", "4e", 0, 0, 0.1968], ["Be", "4e", 0, 0, 0.4098], ["Te", "2c", 0, 0.5, 0.25], ["Te", "4f", 0, 0.5, 0.6437], ["Se", "4f", 0, 0.5, 0.0451]], "relaxed_in": "r²SCAN", "starting_structure": "a calculated one, made by putting other elements into a structure from the Materials Project or the Crystallography Open Database and relaxing it with the learned potential PET-OMat"}, "values": {"host_band_gap_eV": 2.66, "stable_charges": [0, -1], "transition_levels": [{"charges": "0/-1", "above_valence_band_eV": 1.8, "below_conduction_band_eV": 0.86}]}, "ground_state": {"method": "r²SCAN", "program": "our DFT code", "energy_above_hull_meV_per_atom": 34, "magnetic_order": "none"}, "notes_on_the_results": {"notes": ["Charges from +3 to −3 were calculated, in a supercell of 90 atoms whose images lie 11.6 Å apart. There, at one mean-value k-point, away from Γ, VASP relaxed 35 defect structures with PBEsol, and then, with r²SCAN, the best at each charge that the defect held. A relaxation stops, often at its first step in the second functional, once it is predicted to gain under 4 meV more in the first or 8 meV in the second, and that gain is counted. One that runs out of steps may have up to 50 meV left. The size correction (after Kumagai and Oba) uses a static permittivity of 8.0 to 8.2 by axis. Of three sites it is on the one that is lowest at a charge of +1, by 0.15 and 0.62 eV in PBEsol. Its other charges were started only there, and on another site its levels may differ.", "VASP then ran HSE06 on four of the defect's structures and on the perfect cell, with the atoms held. Those are the states that were stable in r²SCAN or might become so, with any other spin that lay lowest in PBEsol but that neither of the two could hold, and the hybrid hasn't tested any other charge. The valence-band top is the perfect cell's highest level, moved by r²SCAN's step from its k-point to the true top, and the gap of 2.7 eV is HSE06's by our DFT code. These values leave out spin–orbit coupling, which narrows the ground state's gap by 0.27 eV.", "As the Fermi level rises through the gap, the defect's charge goes from 0 to −1. (0/−1) lies 1.80 eV above the valence-band top and 0.86 eV below the conduction-band bottom. No positive state was found to be stable in the gap (though the crossing (+1/0) lies only 0.19 eV inside the valence band).", "Counting from the valence-band top, the study from r²SCAN's energies, in the same gap, has (0/−1) at 1.77 eV.", "At a charge of 0, with three unpaired electrons and 91% of the atoms' spin on one Co, it has 4 Te at 2.52 Å, where Be had 4 Te at 2.42 Å. At a charge of −1, with two unpaired electrons and 98% of the atoms' spin on one Co, it has 4 Te at 2.49 to 2.53 Å, where Be had 4 Te at 2.42 Å.", "In HSE06 some of the charge is in a band at a charge of −3, so that state is left out.", "HSE06 often makes so wide a gap too narrow, by a few tenths of an eV or, in the widest, by over 2 eV, so levels may lie further from one edge or both than is given, and one just inside the true gap may be missed."]}, "run_times": {"this_property": ["Our DFT code, r²SCAN single point (10 atoms, 49 k-points): 9 s on 4 vCPUs (AMD EPYC).", "Our DFT code, HSE06 single point with band energies (10 atoms, 49 k-points, bands at 3 k-points): 67 s on 16 vCPUs (AMD EPYC).", "Our DFT code, r²SCAN single point with band energies (10 atoms, 144 k-points, bands at 4 k-points): 11 s on 4 vCPUs (AMD EPYC).", "Our DFT code, r²SCAN DFPT Γ-point phonons, permittivity and Born charges with their ground state (10 atoms, 81 k-points, further k-points of its own for the field's response): 34 s on 16 vCPUs (AMD EPYC).", "pydefect, finite-size charge corrections, 43 runs: 2 to 3 s each on 4 vCPUs, summing to 1.9 min.", "Its runs, timed or not, include those on the perfect crystal, and the semilocal search for the defect's structures."]}}